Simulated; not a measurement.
{"formula": "Sr4PtZr3O12", "space_group": "P-1", "property": "large polarons", "method": {"name": "r²SCAN, by Fröhlich's model and Feynman's solution of it, from the band masses, the Born charges and the vibrations at Γ", "program": "dft", "known_error": "In our tests on six simple semiconductors and halides, the electrons' coupling lay within 20% of the value that follows from measurements in five (listed by Devreese, arXiv:cond-mat/0004497) and was half of it in CuCl (whose measured phonon we took from memory), and holes, edges of d or f bands and compounds of Pb, Bi or Po weren't tested."}, "notes": ["Spin–orbit coupling is left out. Where an edge is made of the levels of Pt, other than s levels, it can change that carrier's mass severalfold, and the other values change with the mass.", "Masses are in electron masses, at the polar phonons' energy from each band edge, and α is the Fröhlich coupling. The model leaves out short-range forces, which can trap a carrier whatever its α.", "Here k is in the reciprocal vectors of the cell that is given.", "The remaining notes are on the crystal's structure and ground state.", "In our tests on compounds of Rh, Ir, Pd, Pt or Au with oxygen or a halogen, the gap in r²SCAN was typically 30 to 50% narrower than HSE06's, which may itself be too wide."], "values": {"electron_frohlich_coupling": 2.22, "electron_polaron_binding_meV": 149, "electron_polaron_mass_m_e": 1.0, "hole_frohlich_coupling": 4.81, "hole_polaron_binding_meV": 337, "hole_polaron_mass_m_e": null, "mean_longitudinal_polar_phonon_meV": 65}, "structure": {"cell": {"a": 5.745, "b": 5.752, "c": 8.155, "alpha": 90.06, "beta": 90.01, "gamma": 90.06}, "sites": [["Sr", "2i", 0.0016, 0.4746, 0.2431], ["Sr", "2i", 0.4957, 0.9778, 0.2435], ["Pt", "1a", 0, 0, 0], ["Zr", "1b", 0, 0, 0.5], ["Zr", "1e", 0.5, 0.5, 0], ["Zr", "1h", 0.5, 0.5, 0.5], ["O", "2i", 0.0609, 0.9885, 0.7547], ["O", "2i", 0.2017, 0.7021, 0.469], ["O", "2i", 0.2253, 0.7334, 0.0307], ["O", "2i", 0.2666, 0.2256, 0.0332], ["O", "2i", 0.2982, 0.2014, 0.4678], ["O", "2i", 0.437, 0.4852, 0.7509]], "relaxed_in": "r²SCAN", "starting_structure": "a guess, made by putting other elements into another crystal's structure, and relaxing or resizing it with learned potentials"}, "ground_state": {"method": "r²SCAN", "program": "dft", "energy_above_hull_meV_per_atom": 0, "magnetic_order": "none"}, "notes_on_the_results": {"notes": ["ε∞ is 4.75 and ε₀ is 27.7, and 1/ε∞ − 1/ε₀, as a mean over directions, is 0.174. The longitudinal polar modes that screen most lie between 32 and 90 meV.", "Electrons, at Γ: the conductivity mass is 0.53, and α uses ⟨√m⟩² = 0.73. Summed over the polar modes, α is 2.22, and with a mean phonon of 65 meV the length √(ħ/2mω) is 8.9 Å. The polaron is bound by 149 meV, and its mass is 1.0. With the band's anisotropy, the coupling adds to the polaron's mass, to first order, as α = 3.12 would in a round band. By direction and band, the masses run from about 0.31 to 37 or more, so one mass stands for them only roughly. Another valley at the zone-boundary point k = (0.5, −0.5, 0), 0.13 eV further from the gap, is left out. At 0.39 Å⁻¹ from this edge the band is still within 0.02 eV of it, so these carriers' values are rough.", "Holes, at the zone-boundary point k = (0.5, −0.5, 0.5): the conductivity mass is 2.4, and α uses ⟨√m⟩² = 3.4. Summed over the polar modes, α is 4.81, and with a mean phonon of 65 meV the length √(ħ/2mω) is 4.1 Å. The polaron is bound by 337 meV, and its mass is 21. With the band's anisotropy, the coupling adds to the polaron's mass, to first order, as α = 6.82 would in a round band. By direction and band, the masses run from about 1.5 to 120 or more, so one mass stands for them only roughly. The polaron's mass counts as no value, since at so strong a coupling it rises steeply with any error in α, and the carrier may trap itself. Many carriers would lie further from the edge than the band was followed, so the conductivity mass and the polaron's mass are rough.", "Each band within 0.12 eV of an edge is calculated out to 0.4 Å⁻¹ from it, and interpolated smoothly between the calculated directions. The conductivity mass is from the carriers' mean squared speed in those bands, by Boltzmann's weights. Their kT is set to two fifths of the phonons' energy, so that a parabolic band's current would be carried at that energy.", "For the coupling and the range of masses, a band is taken as a parabola in each direction, which understates α and the polaron's mass where it flattens further out. Where it doesn't reach the phonons' energy, the parabola is fitted where it comes nearest to that, and is rough. In the coupling, a split-off band counts by its Boltzmann factor at 300 K, or is left out if it's over 0.04 eV away and flat in some direction. A polaron's mass is the conductivity mass times the factor that Feynman's whole solution gives for the ellipsoid that best fits its band."]}, "run_times": {"this_property": ["r²SCAN DFPT Γ-point phonons, permittivity and Born charges with their ground state (20 atoms, 60 k-points, further k-points of its own for the field's response): 1.9 min on 16 vCPUs (AMD EPYC).", "r²SCAN single point with band energies, 2 runs (20 atoms, 36 k-points, bands at 189 k-points): 16 to 22 s each on 16 vCPUs (Intel Xeon).", "r²SCAN single point with band energies, 2 runs (20 atoms, 36 k-points, bands at 7 k-points): 18 to 22 s each on 4 vCPUs (Intel Xeon).", "r²SCAN single point with band energies (20 atoms, 36 k-points, bands at 190 k-points): 54 s on 4 vCPUs (Intel Xeon).", "Together these used 46 vCPU-minutes."]}}